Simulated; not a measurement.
{"formula": "InSb", "space_group": "F-43m", "property": "the optical frequencies, with the atoms that move in each", "method": {"name": "lattice dynamics at Γ, starting from the crystal as relaxed in LAK", "program": "VASP 6.6.1", "run_in": "LAK", "as_run": ["VASP calculated the vibrations at Γ from displacements in LAK, for the relaxed crystal."], "in_general": "The harmonic frequencies at the zone centre of the primitive cell are calculated in the ground state's own method and magnetic order, for a metal or an insulator. They leave out the longitudinal shift, anharmonicity and the rest of the zone, so they can't show that a crystal is stable. Against 15 or more crystals' measurements, r²SCAN's and HSE06's highest frequency was typically 2 or 3% off, more if soft. Our DFT code gives the force constants, or VASP the forces on displaced atoms, from which our own scripts take them. The scripts impose the crystal's symmetry and the acoustic sum rule, and find the modes."}, "notes": ["VASP calculated the vibrations at Γ from displacements in LAK, for the relaxed crystal."], "structure": {"cell": {"a": 6.712}, "sites": [["In", "4a", 0, 0, 0], ["Sb", "4c", 0.25, 0.25, 0.25]], "relaxed_in": "LAK", "starting_structure": "a measured one from the Crystallography Open Database"}, "values": {"lowest_optical_vibration_at_Γ_in_cm⁻¹": 167, "highest_vibration_at_Γ_without_the_longitudinal_shift_in_cm⁻¹": 167}, "notes_on_the_results": {"notes": ["Optical vibrations at Γ in cm⁻¹: 167 (×3). Its kinetic energy is 51% In and 49% Sb.", "Each element's frequency in cm⁻¹, if one of its atoms moved in every primitive cell, all in step, with the other atoms held, as a root mean square over sites and directions: In 120 and Sb 116. The root mean square of all the frequencies at Γ, with the three acoustic ones as zero, is 118 cm⁻¹."]}, "run_times": {"this_calculation": ["VASP, LAK forces in one displaced cell for Γ phonons, 4 runs (2 atoms, 14×14×14 k-mesh): 1.8 to 4.7 min each on 16 vCPUs, summing to 13 min."]}}